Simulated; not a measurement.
{"formula": "Y2O3", "space_group": "Ia-3", "property": "point defect", "of": {"defect": "interstitial Y"}, "method": {"name": "HSE06 supercell at one k-point, with the atoms relaxed from where r²SCAN left them after a search in PBEsol, and corrected for its size, with r²SCAN's changes of energy in a larger supercell of 160 atoms", "program": "VASP 6.6.1, with our DFT code for the band gap and the permittivities, and pydefect 0.10.1 for the correction", "known_error": "This sort of defect wasn't checked systematically, but donors' levels deeper than 0.1 eV were 0.3 eV from measured ones on average, and anion vacancies' 0.5 eV; those tests had no larger supercell and no relaxation in the hybrid."}, "notes": ["Only its likeliest places were calculated, so a lower one may have been missed.", "The remaining notes are on the crystal's structure and ground state.", "The gap in r²SCAN is typically 20 to 30% too narrow, by our tests."], "caution": "Some of these results are doubtful; see the notes after them.", "values": {"stable_charges": null, "transition_levels": null}, "structure": {"cell": {"a": 10.61}, "sites": [["Y", "8a", 0, 0, 0], ["Y", "24d", 0.2826, 0, 0.25], ["O", "48e", 0.0983, 0.1408, 0.6299]], "relaxed_in": "r²SCAN", "starting_structure": "a measured one from the Crystallography Open Database"}, "ground_state": {"method": "r²SCAN", "program": "our DFT code", "energy_above_hull_meV_per_atom": 0, "magnetic_order": "none"}, "notes_on_the_results": {"notes": ["Charges from +3 to −3 were calculated, in a supercell of 80 atoms whose images lie 10.6 Å apart. There, at one mean-value k-point, away from Γ, VASP relaxed 26 defect structures with PBEsol, and then, with r²SCAN, the best at each charge that the defect held. A relaxation stops, often at its first step in the second functional, once it is predicted to gain under 4 meV more in the first or 8 meV in the second, and that gain is counted. One that runs out of steps may have up to 50 meV left. The size correction (after Kumagai and Oba) uses a static permittivity of 12.8.", "VASP then relaxed the perfect cell and eight of the defect's structures in HSE06, on the same lattice. The perfect cell's atoms moved by up to 0.01 Å, which gained 0.01 eV, and the defect's structures were given the same moves beforehand. The valence-band top is the perfect cell's highest level, moved by r²SCAN's step from its k-point to the true top, and the gap of 5.7 eV is HSE06's by our DFT code.", "With r²SCAN, VASP also relaxed the states that are stable or nearly so in a larger supercell, of 160 atoms whose images lie 15.0 Å apart, and corrected them likewise. That changed their energies by −0.09 eV at +3, +0.01 eV at +2, +0.04 eV at +1, +0.01 eV at 0, +0.05 eV at −1 and +0.18 eV at −2. HSE06 wasn't run in that cell, and its energies at those charges are given the same changes. A still larger cell might move a level by up to as much again, either way.", "Its levels in HSE06 aren't settled, since not every run finished soundly.", "Counting from the valence-band top, the study from r²SCAN's energies, in the same gap, has (+3/+2) at 3.69 eV; (+2/0) unsettled at 4.75 eV; (0/−1) at 4.96 eV; (−1/−2) at 5.44 eV. That study's energy at a charge of +2 isn't plain r²SCAN's, whose self-interaction tends to spread a carrier. The trapped electron's energy is taken from its orbital, as calculated in the same structure without that carrier. Not all of that study's levels are settled.", "These further numbers aren't settled. By HSE06's own states, at +3, +2, +1, 0, −1 and −2, (+3/+2) lies 1.62 eV below the conduction-band bottom, (+2/0) lies 0.98 eV below the conduction-band bottom, (0/−1) lies 0.63 eV below the conduction-band bottom and (−1/−2) lies 0.17 eV below the conduction-band bottom.", "The remaining notes are on the crystal's structure and ground state.", "Only estimates put some other structures of this formula higher, so one may still be lower. They rest partly on a stored DFT result in ABINIT's r²SCAN, shifted by a fit to the scale of our DFT code's r²SCAN, and partly on structures that a learned potential relaxed, and DFT didn't."]}, "run_times": {"this_property": ["Our DFT code, r²SCAN single point (40 atoms, 3×3×3 k-mesh): 11 s on 4 vCPUs (Intel Xeon 6975P-C).", "Our DFT code, HSE06 single point with band energies (40 atoms, 2×2×2 k-mesh, bands at 2 k-points): 1.7 min on 16 vCPUs (AMD EPYC).", "Our DFT code, r²SCAN single point with band energies (40 atoms, 32 k-points, bands at 4 k-points): 79 s on 4 vCPUs (AMD EPYC 7R43).", "Our DFT code, r²SCAN DFPT Γ-point phonons, permittivity and Born charges with their ground state (40 atoms, 3×3×3 k-mesh, further k-points of its own for the field's response): 6 s on one H100 GPU.", "pydefect, finite-size charge corrections, 46 runs: 2 to 4 s each on 4 vCPUs, summing to 2.0 min.", "Its runs, timed or not, include those on the perfect crystal, and the semilocal search for the defect's structures."]}}